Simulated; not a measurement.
{"formula": "CaF2", "space_group": "Fm-3m", "property": "relaxed structure and ground state", "method": {"name": "BLYP", "program": "dft", "in_general": "The crystal is relaxed with density functional theory in a plane-wave PAW code, using BLYP, a GGA functional, with spin. DFT starts from a learned potential's guess (PET-MAD or PET-OMat) where that lies near the starting structure, and from the starting structure too where the guess goes far. A few collinear magnetic orders are tried wherever a moment survives, and the relaxation keeps the starting symmetry unless such an order lowers it. All this is at 0 K, for perfectly ordered crystals, without zero-point energy, spin–orbit coupling, a Hubbard U or long-range dispersion forces."}, "structure": {"cell": {"a": 5.55}, "sites": [["Ca", "4a", 0, 0, 0], ["F", "8c", 0.25, 0.25, 0.25]], "relaxed_in": "BLYP", "starting_structure": "a measured one from the Crystallography Open Database", "before_relaxation": {"space_group": "Fm-3m", "cell": {"a": 5.463}, "sites": [["Ca", "4a", 0, 0, 0], ["F", "8c", 0.25, 0.25, 0.25]]}}, "values": {"volume_Å3_per_atom": 14.24, "density_g_per_cm3": 3.03, "formation_energy_eV_per_atom": -4.083, "band_gap_eV": 7.11, "least_direct_gap_eV": 7.36, "magnetic_order": "none"}, "measured": ["Measured at 298 K: a = 5.463 Å (Schreyer et al., Journal of Applied Crystallography, 2014; COD 2300449). The relaxed volume is 4.8% larger."], "notes_on_the_results": {"notes": ["Relaxed CaF₂: space group Fm-3m, 3 atoms in the primitive cell, 14.24 Å³ per atom, 3.03 g/cm³", "Neighbours: Ca has 8 F at 2.40 Å [CaF₈ cube]. F has 4 Ca at 2.40 Å. The shortest Ca–Ca distance is 3.92 Å.", "Formation energy: −4.083 eV per atom, from fcc Ca (space group Fm-3m) and F₂ molecules.", "Magnetism: no moments survive from a start with parallel spins.", "Band gap (BLYP): 7.11 eV, indirect, from X to Γ. The least direct gap is 7.36 eV, at Γ."]}, "run_times": {"this_calculation": ["BLYP single point, 2 runs (3 atoms): 1 s (1,024 k-points) and 4 s (6×6×6 k-mesh, spin-polarised) on 4 vCPUs (Intel Xeon).", "BLYP relaxation (3 atoms, 6×6×6 k-mesh, 5 steps): 4 s on 4 vCPUs (Intel Xeon).", "BLYP single point with band energies, 2 runs (3 atoms, 6×6×6 k-mesh): 2 s (bands at 12 k-points) and 3 s (bands at 68 k-points) on 4 vCPUs (Intel Xeon).", "Together these used 56 vCPU-seconds."]}}